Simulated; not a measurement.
{"film": "amorphous Ga–Zn oxide (Ga:Zn = 1:2)", "defect": "one added H", "series": "Added H atoms in amorphous Ga–Zn oxide (Ga:Zn = 1:2), from site to site", "method": "Plane-wave PAW DFT in our DFT code, at the one k-point (¼, ¼, ¼) and at the film's own fixed lattice. r²SCAN found the structures, with the middle of a smooth cutoff at 330 eV in the searches and then at 540 eV. HSE06, DD-PBE0 and HISS are single points at those structures, at 510 eV. DD-PBE0 has 1/ε∞ = 0.302 of exact exchange, by the film's calculated ε∞, and HISS is a double range-separated hybrid. An even number of electrons was relaxed without spin, and then tested for a lower magnetic state in r²SCAN, but in the hybrids only at saddles with a narrow gap. \"HSE06, relaxed\" is no single point, but has each structure converged again in HSE06. At each charge DFT relaxed starting structures about the site, and for a full shell that stayed there a learned potential proposed more. The lowest form at the site was taken, which needn't be the lowest in the cell. Where hops were searched, it then settled, step by step, into any lower minimum that it reaches with its electrons kept, either over less than 0.2 eV or, if that minimum is no hop away, by a way no higher than its lowest hop. Values are for the settled form unless they say otherwise. H was searched throughout one sphere, of radius 3.5 Å about an O, so its forms lie at different places. At +1 it's a hydroxyl. At −1 it was searched as H⁻ on metal, and separately as a hydroxyl beside two electrons that metals trap within 4.2 Å of the H, and a level takes the lower of those in each method unless it says otherwise. That second search mostly began by drawing two metals together as the O between them made way. It had no learned potential, hops or settling, so how fast its form arises is unknown, and charge 0 wasn't started from it. A formation energy has the Fermi level at the conduction edge, counts O from ½O₂ and H from ½H₂ at rest, and has Kumagai and Oba's correction for a charge's images. A level (q/q′) is the Fermi level at which those charges tie. Levels are counted from the same method's conduction edge in the perfect cell, with its atoms at rest, so a negative one is in the gap and a positive one in the band. That edge is at Γ, from a 2×2×2 mesh. Electrons that spread over more than a quarter of the atoms are the band's, and give no value. Atoms' shares and charges, lengths and harmonic wavenumbers are r²SCAN's. A free energy adds the ideal gas and three modes for each atom that comes or goes, and no other change in the film's vibrations or edges. To see whether the glass itself had relaxed, each full shell's form was undone, with any missing O put back in the best of up to 25 holes. A form one hop away wasn't, and may include such a gain. It's the end of one of the lowest few hops, and others may end lower. In, Ga and Zn count as bonded to O within 2.65, 2.35 and 2.5 Å, and to H within 2.45, 2.2 and 2.25. A bond to O is broken or made if it passes that by 0.15 Å on both sides. Coordinates are in Å from the O, the vacant site, the H or the middle of two H.", "film's_making": "The film is modelled by 7 cubic, periodic and stoichiometric cells of 156 atoms, with no surface and no hydrogen of their own. A learned potential cooled each from a melt, at 30 K/ps from 1,900 to 700 K, at no pressure. Most compositions were cooled more slowly, but those like this one then tend to crystallise. 1 more of this film's cells was dropped for beginning to crystallise. r²SCAN relaxed the cells to zero pressure, though a cube keeps a shear stress of about 1 GPa, and aged them: it put a vacancy (neutral, and +2) or a proton at each O, or a hydride beside each metal atom, relaxed, undid that and relaxed again, and kept any form that was over 0.04 eV lower with no O–O or metal–metal bond. A wider search can still find lower ones. A sputtered or ALD film isn't made so, and its structure may differ.", "known_errors": "At 34 sites r²SCAN's search was repeated with twice the effort and another seed. Of their 60 forms, 49 kept their energy within 0.05 eV. Seven came out lower, by up to 0.4 eV (about 30% of r²SCAN's gap), and four higher, by up to 0.75. Forms in five compositions were relaxed again in cells eight times as large, in r²SCAN at the lower cutoff and with no new search. Some bare vacancies then gave their electrons to the band, and fell by 0.4 to 1.5 eV (30% of r²SCAN's gap or more), so the small cell can hold forms that a film wouldn't. They were all three neutral ones whose filled level lay within 0.3 eV of the conduction edge, three of 13 from there to 0.7, and seven of nine at +1 within 0.6, but none of 13 deeper forms. With electrons kept at the defect, 39 levels moved by 0.05 eV (root mean square; 4% of that gap), and 81 formation energies by 0.06, but 20 others, in which more than five atoms move over 0.5 Å, by 0.18 (15%). At the same structures, 16 r²SCAN levels differed in VASP by 0.04 eV, and 40 formation energies by 0.07 (root mean squares; 3 and 5% of the gap). From each method's conduction edge, 29 levels lay on average 0.57 eV higher in r²SCAN than in the RPA with G₀W₀'s edge, and 0.40 higher in HSE06 (19 and 14% of G₀W₀'s gap). DD-PBE0's and HISS's differed from the RPA's by 2 and 5% of it (root mean squares), though their gaps are 17% wider. Those tests were made before the hydroxyl was searched at −1. With about twice the starts its energy stayed within 0.05 eV at 17 of 24 sites, fell at six, by up to 0.3 eV (about 25% of r²SCAN's gap), and rose at one, by 0.4. A site then also starts from the whole cell's other minima, which lowered about one in eight, by a median of 0.3 eV and up to 1.2. Others may be missed by as much. In cells eight times as large, 20 forms with two electrons trapped beside one H were relaxed again too. Five of the nine whose filled level lay over r²SCAN's conduction edge or within 0.3 eV of it gave them to the band, but none of 11 deeper ones. With their electrons kept, their levels moved by 0.05 eV (root mean square; 3% of r²SCAN's gap). With the hydroxyl, 13 r²SCAN levels differed in VASP by 0.02 eV (2% of the gap), and 11 lay on average 0.57 eV over the RPA's, HSE06's 0.36 over, DD-PBE0's 0.04 under and HISS's 0.06 over (19, 12, 1 and 2% of G₀W₀'s gap). The correction for images puts its whole charge at the H, which by a model of two point charges lowers its level by about 0.02 eV.", "lab_check": "We found no measured thermodynamic level or formation energy of this defect in an amorphous film, so those and their trends with composition are unchecked. r²SCAN and HSE06 make H a shallow donor in crystalline ZnO, In₂O₃ and β-Ga₂O₃, as H or muonium is observed to be, while DD-PBE0 and HISS put its (+1/−1) level 0.3 eV under β-Ga₂O₃'s conduction edge. In dense amorphous InGaZnO₄ each method makes the lowest H⁺ stabler than the lowest H⁻ up to the conduction edge, in all eight cells, and in HSE06 no neutral atom was stable at any of 58 sites, as measured carriers and muons imply. A hydroxyl beside two trapped electrons, which was searched after that check, is stabler than the cell's lowest H⁺ at the edge in one of them in DD-PBE0 and HISS, and in none in r²SCAN or HSE06. With no bar set, H⁻'s filled level there (at the 50 or so sites where it stood out from the valence band) was on average 27% shallower in HSE06 than a measured state that grows with H but may be OH's, and 3 to 6% deeper in HISS and DD-PBE0. Five of hydrogen's harmonic wavenumbers in crystalline ZnO and In₂O₃ were 5.3% from measured ones in r²SCAN (root mean square, with the stretches' anharmonicity taken out), which just misses our bar of 5%. HSE06's gap of amorphous InGaZnO₄ is 21% under measured ones, and DD-PBE0's and HISS's are 8 to 9% over.", "cell": {"atoms": "Ga24 Zn48 O84", "side_Å": 12.56, "film's_density_g/cm³": 5.14}, "site": "cell 1, site 154, an O that was chosen at random, apart from its cell's others", "cell's_gap_eV": {"r²SCAN": 1.54, "HSE06": 2.8, "DD-PBE0": 4.03, "HISS": 3.71, "HSE06, relaxed": 2.83}, "calculated_static_permittivity_in_the_correction": 10.6, "charges": [{"charge": "+1", "starting_structures": "54, of which 14 went to another place or bonding", "hydrogen_is": "a hydroxyl", "hydrogen": [{"nearest_O_Å": 0.972, "next_O_Å": 2.23, "between_those_O_Å": 3.14, "nearest_O's_metals": "Zn at 2.03 Å (4 O), Zn at 2.12 Å (4 O), Zn at 2.13 Å (4 O)", "Bader_charge_e": 0.58}], "from_the_chosen_site_Å": 2.3, "film's_change": {"furthest_move": "O by 0.75 Å", "move_over_0.5_Å": "1 O and 1 Zn", "bonds_broken": "2 Zn–O", "bonds_made": "1 Ga–O"}, "atoms_within_3.5_Å_xyz": "H 0.00 0.00 0.00; O -0.45 0.76 -0.42; O 0.81 -1.14 1.74; Zn -1.26 1.78 1.13; Zn 1.10 2.19 -0.51; Zn -0.81 0.04 -2.39; O 2.51 0.96 -0.81; O 0.63 -1.24 -2.44; Zn 2.30 -0.88 -1.44; Ga -0.75 -0.76 2.72; O -2.17 -1.26 1.66; O -0.67 1.07 2.90; Zn 1.19 -2.91 0.84; O 0.26 3.07 1.10; Zn -0.09 -2.88 -1.74", "H's_wavenumbers_cm⁻¹": [3627, 916, 739], "formation_energy_eV": {"r²SCAN": -0.57, "HSE06": -0.26, "DD-PBE0": 0.28, "HISS": 0.2, "HSE06, relaxed": -0.24}, "of_which_the_images'_correction_in_r²SCAN_eV": 0.15, "to_add_for_a_free_energy_eV": {"for its H, against 0.05 bar of H₂": {"100 °C": 0.44}}}, {"charge": "0", "searched_without": "any start from the hydroxyl beside trapped electrons, which with one electron may be a form too, and the lowest", "starting_structures": "2, of which 1 trapped their charge elsewhere in the film and 1 gave electrons to the conduction band", "no_form": "r²SCAN found none here, and the hybrids weren't tried."}, {"charge": "−1", "searched_as": "H⁻ on metal", "starting_structures": "45, of which 6 went to another place or bonding", "hydrogen_is": "H on metal", "hydrogen": [{"nearest_O_Å": 2.595, "its_metals": "Zn at 1.60 Å (3 O), Zn at 1.76 Å (3 O)", "Bader_charge_e": -0.39}], "from_the_chosen_site_Å": 3.43, "film's_change": {"furthest_move": "O by 1.12 Å", "move_over_0.5_Å": "2 O and 1 Zn", "bonds_broken": "4 Zn–O", "bonds_made": "1 Ga–O"}, "atoms_within_3.5_Å_xyz": "H 0.00 0.00 0.00; Zn 0.56 1.50 -0.02; Zn 1.29 -1.19 0.08; O -2.07 0.76 -1.36; O 1.19 1.53 1.91; O 0.34 -2.56 -0.92; Zn -0.75 1.17 2.48; O 2.59 -0.63 -1.24; O -2.51 0.53 1.61; O 1.64 -1.76 1.93; O 1.93 2.12 -1.33; Zn -2.35 -1.08 -1.88; O 0.51 0.50 -3.16; Ga -3.03 1.36 0.05; Zn -1.06 1.58 -2.76; O -0.99 -2.65 1.80; O -0.07 3.34 0.56; Ga 2.20 0.61 -2.50; Ga -1.02 -3.25 0.09", "H's_wavenumbers_cm⁻¹": [1616, 1051, 550], "highest_filled_Kohn–Sham_level_with_over_8%_on_H,_where_near_or_over_the_valence_edge_eV": {"HSE06": -2.56, "DD-PBE0": -3.76, "HISS": -3.42, "HSE06, relaxed": -2.56}, "formation_energy_eV": {"r²SCAN": 0.29, "HSE06": 0.11, "DD-PBE0": -0.43, "HISS": -0.34, "HSE06, relaxed": 0.08}, "of_which_the_images'_correction_in_r²SCAN_eV": 0.13, "to_add_for_a_free_energy_eV": {"for its H, against 0.05 bar of H₂": {"100 °C": 0.31}}}, {"charge": "−1", "searched_as": "a hydroxyl beside two trapped electrons", "starting_structures": "87, of which 8 gave electrons to the conduction band, 18 went to another place or bonding and 3 trapped their charge elsewhere in the film", "hydrogen_is": "a hydroxyl", "hydrogen": [{"nearest_O_Å": 1.008, "next_O_Å": 1.64, "between_those_O_Å": 2.61, "nearest_O's_metals": "Ga at 1.89 Å (4 O), Ga at 2.05 Å (5 O)", "Bader_charge_e": 0.63}], "trapped_electrons": {"of_the_highest_filled_level": "Ga with 3 O has 23% (and gains 0.69 e), Zn with 3 O has 22% (and gains 0.49 e)", "closest_of_those_metals": "Ga–Zn at 2.36 Å, against 3.14 in the perfect film"}, "from_the_chosen_site_Å": 2.65, "film's_change": {"furthest_move": "O by 1.03 Å", "move_over_0.5_Å": "1 O and 1 Ga", "bonds_broken": "1 Ga–O and 1 Zn–O"}, "atoms_within_3.5_Å_xyz": "H 0.00 0.00 0.00; O -0.45 0.59 0.68; O 0.98 -1.18 -0.59; Ga 0.98 0.79 1.90; O -2.02 -1.46 -0.16; Ga -0.34 -2.49 -0.03; Ga -2.47 0.29 0.65; O 2.59 0.53 1.02; Zn 2.82 -1.20 0.07; O 0.63 2.56 -1.67; Zn 1.42 -1.37 -2.44; O -0.06 -2.56 1.83; Zn 0.33 3.14 0.16; Zn -1.43 2.09 -1.99; O -2.92 1.22 -0.92; O 0.94 2.63 2.05", "H's_wavenumbers_cm⁻¹": [2913, 1245, 980], "trapped_electrons'_Kohn–Sham_level_eV": {"r²SCAN": -0.58, "HSE06": -1.29, "DD-PBE0": -2.37, "HISS": -1.87, "HSE06, relaxed": -1.29}, "formation_energy_eV": {"r²SCAN": 0.32, "HSE06": 0.12, "DD-PBE0": -0.35, "HISS": -0.12, "HSE06, relaxed": 0.1}, "of_which_the_images'_correction_in_r²SCAN_eV": 0.14, "to_add_for_a_free_energy_eV": {"for its H, against 0.05 bar of H₂": {"100 °C": 0.44}}, "relaxed_at_+1,_in_r²SCAN_at_the_lower_cutoff": {"over_the_form_given_at_+1_eV": 0.24, "film's_furthest_atom_from_its_first_place_Å": 0.69}}], "level_(+1/−1)_from_the_conduction_edge_eV": {"r²SCAN": 0.43, "HSE06": 0.18, "DD-PBE0": -0.35, "HISS": -0.27, "HSE06, relaxed": 0.16}, "that_level_with_each_form_at_−1_eV": {"searched as H⁻ on metal": {"r²SCAN": 0.43, "HSE06": 0.18, "DD-PBE0": -0.35, "HISS": -0.27, "HSE06, relaxed": 0.16}, "searched as a hydroxyl beside two trapped electrons": {"r²SCAN": 0.44, "HSE06": 0.19, "DD-PBE0": -0.31, "HISS": -0.16, "HSE06, relaxed": 0.17}}, "stable_charge_at_the_conduction_edge,_before_any_hop": {"r²SCAN": "+1", "HSE06": "+1", "DD-PBE0": "−1", "HISS": "−1", "HSE06, relaxed": "+1"}, "those_methods_agree_on_it": false, "notes": ["In the first form at −1, the film doesn't go back once the defect is undone, but in r²SCAN stays 0.11 eV over where it began."], "note_on_the_runs": "A run of rough relaxations has up to four, with the time of all and the steps of the longest.", "run_times": ["rough r²SCAN relaxations of a search, in our DFT code, 54 runs (156 to 157 atoms): 142 to 2,281 s each on 4 vCPUs (AMD EPYC, Intel Xeon).", "relaxations with a learned potential, and not DFT, 2 runs (157 atoms): 6 s each on one shared H100.", "r²SCAN relaxation and single point, in our DFT code, 4 runs (156 to 157 atoms): 133 to 292 s each on 8 vCPUs (AMD EPYC, Intel Xeon).", "single points in HSE06, DD-PBE0, HISS, with the search for lower states, in our DFT code, 3 runs (157 atoms): 48 to 51 s each on one H100.", "HSE06 relaxation and single point, in our DFT code, 3 runs (157 atoms): 23 to 25 s each on one H100.", "r²SCAN force constants by finite differences, in our DFT code, 3 runs (157 atoms): 210 to 624 s each on 8 vCPUs (AMD EPYC, Intel Xeon).", "the molecule H₂ in each method, in our DFT code (2 atoms): 42 s on one H200.", "rough r²SCAN relaxations of a search, in our DFT code (156 atoms): 7 s on one H200.", "r²SCAN relaxation and single point, in our DFT code (156 atoms): 11 s on one H200.", "single points in HSE06, DD-PBE0, HISS, with the search for lower states, in our DFT code (156 atoms): 33 s on one H200.", "HSE06 relaxation and single point, in our DFT code (156 atoms): 18 s on one H200.", "single points in r²SCAN, HSE06, DD-PBE0, HISS, with the search for lower states, in our DFT code (156 atoms): 92 s on one H200.", "single points in HSE06, with the search for lower states, in our DFT code (156 atoms): 30 s on one H200."]}